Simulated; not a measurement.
{"formula": "Y2NiRh3As4", "space_group": "P-4m2", "property": "plasma frequency and Fermi velocity", "method": {"name": "r²SCAN", "program": "The DFT code and BoltzTraP2 26.3.1", "known_error": "In our tests on 28 metals, its plasma frequencies missed the measured ones by 13% in the median and were mostly too high, most of all in the magnets Fe and FeSn, at 1.7 and 2.6 times the measured."}, "notes": ["BoltzTraP2 interpolated the bands from 2640 irreducible k-points. The sums over the Fermi surface are at 300 K, without spin–orbit coupling. The plasma frequency is Drude's, unscreened. All electrons are taken to have one mean free path λ, which isn't calculated. Correlations that make electrons heavier are left out.", "These are the figures of the magnetic order that is given, and can change much with that order."], "caution": "The crystal's structure or ground state is in some doubt; see the notes after the results.", "structure": {"cell": {"a": 4.183, "c": 9.939}, "sites": [["Y", "2g", 0, 0.5, 0.2467], ["Ni", "1a", 0, 0, 0], ["Rh", "1b", 0.5, 0.5, 0], ["Rh", "2g", 0, 0.5, 0.6244], ["As", "1c", 0.5, 0.5, 0.5], ["As", "1d", 0, 0, 0.5], ["As", "2g", 0, 0.5, 0.866]], "relaxed_in": "r²SCAN", "starting_structure": "a calculated one from the Alexandria database"}, "values": {"plasma_frequency_eV": 3.36, "rms_fermi_velocity_1e5_m_per_s": 3.56, "resistivity_times_mean_free_path_1e-16_ohm_m2": 18.0, "lowest_plasma_frequency_eV": 2.28, "highest_plasma_frequency_eV": 3.78, "resistivity_times_mean_free_path_along_best_axis_1e-16_ohm_m2": 14.7, "resistivity_times_mean_free_path_along_worst_axis_1e-16_ohm_m2": 32.6}, "ground_state": {"method": "r²SCAN", "program": "dft", "energy_above_hull_meV_per_atom": 122, "magnetic_order": "antiferromagnetic", "kind_of_order_is_decided_in_this_method": false}, "notes_on_the_results": {"notes": ["The plasma frequency is 3.78 eV in the ab plane and 2.28 along c, with a root mean square of 3.36. On their own k-mesh, these sums have 0.59 states per eV and atom at the Fermi level.", "The resistivity times λ is 14.7 × 10⁻¹⁶ Ω m² in the ab plane and 32.6 along c, with a harmonic mean of 18.0.", "The remaining notes are on the crystal's structure and ground state.", "The magnetic order is undecided, since the lowest states are too close to rank with confidence. DFT often gives a metal weak moments that the real one lacks, so this one's may not be real."]}, "run_times": {"this_property": ["r²SCAN single point with band energies, 20 runs (20 atoms, 288 k-points, spin-polarised): from 1.7 min (bands at 40 k-points) to 12 min (bands at 377 k-points) on 16 vCPUs (Intel Xeon), summing to 1.9 h.", "BoltzTraP2, band interpolation and Boltzmann transport, 6 runs (20 atoms, 22 bands): from 5 s (40 irreducible k-points) to 58 s (2,640 irreducible k-points) on 4 vCPUs, summing to 96 s.", "Together these used 30 vCPU-hours."]}}